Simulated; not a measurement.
{"formula": "Tl2SnS3", "space_group": "P-1", "property": "Mössbauer parameters", "of": {"nucleus": "119Sn"}, "method": {"name": "r²SCAN+rVV10", "program": "dft", "known_error": "In our tests its isomer shifts missed 27 measured ones by 0.12 mm/s on average, and its splittings were typically a quarter off, and too large for tin(II)."}, "notes": ["The parameters are for atoms at rest. Velocities are for the γ ray of 23.87 keV. The splitting has the sign of eQVzz, for the excited level's tabulated quadrupole moment Q of −132 mb (Stone, IAEA, INDC(NDS)-0833, 2021).", "The isomer shift is against CaSnO₃ or SnO₂, from the density at the nucleus by a straight line that is fitted to the measured shifts of 27 sites. How well it ranks similar crystals hasn't been tested.", "Spin–orbit coupling is left out, which can move the gradients at and beside Tl and Sn. In our tests it moved some heavy elements' by next to nothing, and Bi's in Bi₂Se₃ by over half.", "Where the asymmetry is near 1, the signs and Vzz's axis say little.", "The remaining notes are on the crystal's structure and ground state.", "The gap in r²SCAN+rVV10 is typically 20 to 30% too narrow, by our tests.", "With spin–orbit coupling a gap in r²SCAN+rVV10 is usually too narrow, so it needn't be nearer the real one than the gap without."], "caution": "The crystal's structure or ground state is in some doubt; see the notes after the results.", "structure": {"cell": {"a": 6.786, "b": 7.139, "c": 8.304, "alpha": 90.95, "beta": 71.98, "gamma": 65.09}, "sites": [["Tl", "2i", 0.1076, 0.0422, 0.1856], ["Tl", "2i", 0.2545, 0.302, 0.6215], ["Sn", "2i", 0.4263, 0.4431, 0.1975], ["S", "2i", 0.218, 0.5549, -0.0068], ["S", "2i", 0.2393, 0.715, 0.4361], ["S", "2i", 0.4979, 0.0991, 0.2427]], "relaxed_in": "r²SCAN+rVV10", "starting_structure": "a guess, made by putting other elements into another crystal's structure, and relaxing or resizing it with learned potentials"}, "values": {"sites": {"Sn": {"isomer_shift_mm_per_s": 1.36, "quadrupole_splitting_mm_per_s": -1.09, "Vzz_1e21_V_per_m2": 11.7, "asymmetry": 0.9, "Vzz_axis": "at 85° to its shortest bond (to S)"}}}, "ground_state": {"method": "r²SCAN+rVV10", "program": "dft", "energy_above_hull_meV_per_atom": 45, "magnetic_order": "none"}, "notes_on_the_results": {"notes": ["By Löwdin's projections, Sn's valence shell holds 1.15 s and 1.99 p electrons, of which the p orbital along the axis of Vzz holds 0.63 electrons, and the two across it 0.68 each on average. These counts move charge from anions to cations, so they compare only between sites with like neighbours, and to about 0.03 electron. In our tests an imbalance of under 0.2 electron followed the gradient poorly. In a few test crystals an s electron was worth about +3.6 mm/s of shift, and a p electron −0.4.", "The remaining notes are on the crystal's structure and ground state.", "The crystal lies 45 meV per atom above another structure of this formula, one from our own calculations in space group Pnma.", "Another structure of this formula, a measured one (COD 1540278) in space group C2/m, lies 27 meV per atom below the crystal."]}, "run_times": {"this_property": ["r²SCAN+rVV10 single point with electric field gradients (12 atoms, 120 k-points): 15 s on 16 vCPUs (Intel Xeon).", "r²SCAN+rVV10 single point (12 atoms, 120 k-points): 23 s on 16 vCPUs (Intel Xeon).", "Together these used 10 vCPU-minutes."]}}